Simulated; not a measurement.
{"formula": "CsCdAuS2", "space_group": "Cmme", "property": "a calculation that gave no result", "of": "the paramagnet's gap, local moments and mass enhancement, from its d electrons' repulsion", "method": {"name": "DFT+DMFT, starting from the crystal as relaxed in r²SCAN+rVV10", "program": "Quantum ESPRESSO 7.5", "settings": {"double_counting": "fixed", "bands": "pbesol", "kelvin": 600, "anion_u": true}, "in_general": "Dynamical mean-field theory solves open d shells' density–density repulsion by quantum Monte Carlo, without magnetic order, spin–orbit coupling or correlations between atoms. It starts from DFT, with a fixed U lowering anions' p levels. U is from linear response (±0.5 eV), and J 70% of the atom's. Gaps are mostly within 1 eV of measurement (Fe₂O₃'s is nearly doubled), γ within about threefold. Some Mott insulators stay metallic. This calculation starts from PBEsol's bands. In our tests its gaps on r²SCAN's and PBEsol's bands differed by up to about 0.8 eV, either way. On r²SCAN's its γ was lower in 9 of 10 metals, typically by 15%, and so further below measurement in 8. On r²SCAN's bands over a third of the high-spin oxides of Mn, Fe and Co didn't settle, and so got no values. On PBEsol's, the fluoride MnF₂'s gap is 2 to 4 eV too narrow. Quantum ESPRESSO gives the bands and U. TRIQS gives the orbitals and lattice sums, and w2dynamics the Monte Carlo, which TRIQS repeats. Our own scripts run the loop, fit the self-energy, and derive gaps, masses and γ."}, "notes": ["Its times may leave out other runs that it had begun."], "structure": {"cell": {"a": 6.532, "b": 13.949, "c": 6.056}, "sites": [["Cs", "4g", 0, 0.25, 0.2713], ["Cd", "4a", 0.25, 0, 0], ["Au", "4d", 0, 0, 0.5], ["S", "8m", 0, 0.1103, 0.7869]], "relaxed_in": "r²SCAN+rVV10", "starting_structure": "a measured one from the Crystallography Open Database"}, "notes_on_the_results": {"notes": ["In PBEsol without spin, the d shell of Au has under 0.25 states in the nearest 1.5 eV of the filled bands or of the empty ones. That is this method's cut-off, so it finds no open shell to correlate."]}, "run_times": {"this_calculation": ["Quantum ESPRESSO, PBEsol ground state with its orbital projections (10 atoms): 18 s on 16 vCPUs (Intel Xeon)."]}}